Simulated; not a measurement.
{"formula": "Rh7SnBi2Te2", "space_group": "C2/m", "property": "electric field gradients and quadrupole couplings", "method": {"name": "r²SCAN", "program": "dft", "known_error": "In our tests on 74 crystals, 83 quadrupole couplings of various elements lay typically 10% from the measured ones, and within 25% four times in five, though small ones can be far off."}, "notes": ["The gradients are for atoms at rest. Vzz is the tensor's principal value of largest size. A coupling is the size of eQVzz/h, for the isotope's tabulated quadrupole moment Q (Stone, IAEA, INDC(NDS)-0833, 2021, and for Bi arXiv:2503.19488). A site's number counts its element's sites in the structure's order. The gradients are calculated with harder PAW data than usual, which can change the gradients at elements other than Bi by about a tenth.", "Spin–orbit coupling is left out, which can move the gradients at and beside Sn, Bi and Te. In our tests it moved some heavy elements' by next to nothing, and Bi's in Bi₂Se₃ by over half."], "caution": "The crystal's structure or ground state is in some doubt; see the notes after the results.", "structure": {"cell": {"a": 5.659, "b": 5.682, "c": 14.93, "beta": 97.28}, "sites": [["Rh", "2a", 0, 0, 0], ["Rh", "4i", 0.1191, 0, 0.4147], ["Rh", "8j", 0.2075, 0.2499, 0.8738], ["Sn", "2b", 0, 0.5, 0], ["Bi", "4i", 0.3573, 0, 0.5874], ["Te", "4i", 0.0792, 0, 0.2373]], "relaxed_in": "r²SCAN", "starting_structure": "a calculated one from the Alexandria database"}, "values": {"sites": {"Rh1": {"Vzz_1e21_V_per_m2": -0.85, "asymmetry": 0.28}, "Rh2": {"Vzz_1e21_V_per_m2": -4.89, "asymmetry": 0.18}, "Rh3": {"Vzz_1e21_V_per_m2": 1.27, "asymmetry": 0.53}, "Sn": {"Vzz_1e21_V_per_m2": -3.35, "asymmetry": 0.22}, "Bi": {"Vzz_1e21_V_per_m2": -33.6, "asymmetry": 0.3, "Vzz_axis": "at 27° to its shortest bond (to Rh)", "isotope": "209Bi", "quadrupole_coupling_size_MHz": 343, "highest_NQR_line_MHz": 56.8}, "Te": {"Vzz_1e21_V_per_m2": -4.35, "asymmetry": 0.23}}}, "ground_state": {"method": "r²SCAN", "program": "dft", "energy_above_hull_meV_per_atom": 74, "magnetic_order": "none"}, "notes_on_the_results": {"notes": ["By Löwdin's projections, Bi's p orbital along the axis of Vzz holds 1.09 electrons, and the two across it 0.97 each on average. These counts move charge from anions to cations, so they compare only between sites with like neighbours, and to about 0.03 electron. In our tests an imbalance of under 0.2 electron followed the gradient poorly.", "At Rh1, Rh2, Rh3, Sn and Te, a coarser mesh of k-points may change the gradient by up to a quarter, or by 0.04 × 10²¹ V/m² where it is small.", "The remaining notes are on the crystal's structure and ground state.", "Started from a learned potential's guess instead, DFT relaxes the crystal into another form, with space group I4/mmm and 20.25 Å³ per atom, which is 4 meV per atom lower."]}, "run_times": {"this_property": ["r²SCAN single point with electric field gradients, 2 runs (12 atoms, 800 eV cutoff): 57 s (405 k-points) and 2.1 min (864 k-points) on 16 vCPUs (Intel Xeon).", "r²SCAN single point (12 atoms, 405 k-points): 16 s on 16 vCPUs (AMD EPYC).", "Together these used 54 vCPU-minutes."]}}